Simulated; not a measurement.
{"formula": "K2PtP2", "space_group": "Cmcm", "property": "refractive index and optical absorption", "method": {"name": "r²SCAN+rVV10 by independent particles, moved to HSE06's gap, without excitons, local fields, phonons or spin–orbit coupling", "program": "dft", "known_error": "In our tests on 54 crystals with direct gaps over 1.2 eV, it missed the refractive index measured below the gap by 3% on average, while Abbe numbers were about a quarter too high, and absorption near the edge was often only half the measured."}, "notes": ["If p, d or f levels of Pt form a band edge, spin–orbit coupling mixes them, which can brighten a weak or forbidden transition, though not one that parity forbids, and can shrink the spread between polarisations.", "The onsets share the error of HSE06's gap. In our tests on nine compounds of Pd, Pt or Ir without moments, none an oxide, fluoride or chloride, HSE06 missed the measured gap by 0.3 eV on average, either way.", "Coordinates of k are in the reciprocal axes of the conventional cell."], "caution": "Some of these results are doubtful; see the notes after them.", "structure": {"cell": {"a": 6.221, "b": 13.932, "c": 5.935}, "sites": [["K", "4c", 0, 0.2088, 0.25], ["K", "4c", 0, 0.5784, 0.25], ["Pt", "4a", 0, 0, 0], ["P", "8g", 0.1755, 0.8891, 0.25]], "relaxed_in": "r²SCAN+rVV10", "starting_structure": "a calculated one, made by putting other elements into a structure from the Materials Project or the Crystallography Open Database and relaxing it with the learned potential PET-OMat"}, "values": {"refractive_index_at_long_wavelengths": 2.89, "electronic_permittivity": 8.52, "refractive_index_at_589_nm": 3.43, "refractive_index_at_589_nm_by_polarisation": {"along a": 2.96, "along b": 3.48, "along c": 3.85}, "birefringence_at_long_wavelengths": 0.889, "birefringence_at_589_nm": 0.892, "abbe_number": null, "onset_of_direct_absorption_at_1_per_μm_eV": 1.37, "onset_above_band_gap_eV": 0.19, "onset_of_direct_absorption_at_10_per_μm_eV": 1.81, "direct_absorption_at_589_nm_per_μm": 21, "efficiency_of_an_ideal_solar_cell_0.5_μm_thick_by_direct_absorption_percent": 27.6}, "ground_state": {"method": "r²SCAN+rVV10", "program": "dft", "energy_above_hull_meV_per_atom": 29, "magnetic_order": "none"}, "notes_on_the_results": {"notes": ["Every transition is moved up by 0.56 eV, which makes the least direct gap 1.26 eV, as in HSE06. The band gap in HSE06 is 1.18 eV, and without phonons nothing is absorbed between the two.", "The transition across r²SCAN+rVV10's least direct gap, at the zone-boundary point k = (0.5, 0.5, 0), is forbidden or nearly so: its Kane energy 2|p|²/m is under 0.01 eV. The first transition at that point whose mean Kane energy is 1 eV or more lies 0.84 eV higher.", "Some polarisation reaches 1 per μm at 1.35 eV, and at 2.02 eV all of them do, a spread of 0.66 eV. By axis, it is first reached at 2.02 eV along a, 1.96 eV along b and 1.35 eV along c.", "Up to 8 eV, the mean ε₂, smoothed by 0.1 eV, has peaks of 5.9 at 2.0 eV, 12 at 2.7 eV, 5.8 at 5.1 eV and 4.6 at 6.9 eV.", "Light of 589 nm lies above the direct gap, so the index there is the real part of a complex one, which we haven't tested and which can change fast with the wavelength. The mean index rises by 0.2439 from 656 to 486 nm, for an Abbe number of 9.8, which doesn't count, since the crystal absorbs at or near those wavelengths.", "The mean indices, the absorption, its onsets and the efficiency are from n and k averaged over the three principal polarisations, whose permittivities are the eigenvalues of the complex tensor. The electronic permittivity is the mean of those eigenvalues in the static limit, and so needn't be the mean index squared. At 589 nm the three polarisations have indices of 2.96, 3.48 and 3.85, and coefficients 4πk/λ of 1.2, 1.1 and 60 per μm. Where the polarisations differ much, a real film or powder can be far from their mean, depending on its grains' size and orientation.", "Sunlight (AM1.5G) offers 40.9 mA/cm² above the band gap of 1.18 eV, of which a film 500 nm thick on a mirror, with no reflection at its front, absorbs 34.0 by direct transitions. With only the radiative loss of a perfect absorber with that gap, a film's efficiency would be 27.6%.", "Spin–orbit coupling, which is left out, narrows the least direct gap by 0.06 eV, and may move the onsets by as much.", "The remaining notes are on the crystal's structure and ground state.", "At its size, the gap in r²SCAN+rVV10 is typically 20 to 40% too narrow, by our tests, and can be under half the real one."]}, "run_times": {"this_property": ["HSE06 single point with band energies (10 atoms, 75 k-points, bands at 8 k-points): 20 s on 16 vCPUs (AMD EPYC).", "r²SCAN+rVV10 single point with independent-particle optics (10 atoms, 128 k-points, 64-point k-mesh for the optics, 103 bands, k·p interpolation between the k-points): 46 s on 4 vCPUs (AMD EPYC).", "r²SCAN+rVV10 single point with independent-particle optics (10 atoms, 128 k-points, 1 k-point for the optics, 26 empty bands): 22 s on 4 vCPUs (AMD EPYC).", "Together these used 9.9 vCPU-minutes."]}}